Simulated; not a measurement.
{"formula": "Sr2CoUO6", "space_group": "P2_1/c", "property": "relaxed structure and formation energy", "method": {"name": "r²SCAN+U (U = 2.3 eV on Co and 1 eV on uranium)", "program": "dft", "known_error": "On oxides and halides of Ce and uranium in our tests, it missed measured formation enthalpies by 0.04 eV per atom on average."}, "notes": ["A learned potential took the relaxation's first steps, and DFT finished it. No distortion of lower symmetry was looked for, except any that an order of spins or orbitals brings, so the crystal may be unstable against one.", "The values with spin–orbit coupling rest on a further run, with no atom moved and the spins started along c. All the others leave it out.", "The hull is built from a list of measured and predicted phases of these elements, in the same method. Most of those were relaxed by a learned potential and then loosely by DFT, which in a few left the potential's cell as it was.", "The energies of the metals with a U, and of O₂, F₂ and Cl₂, each have a shift that is fitted to measured formation enthalpies.", "A label such as O1 counts that element's sites, in the structure's order.", "Our list of phases has no other structure of this formula, so none was compared.", "Uranium has no stable isotope, so this crystal is radioactive.", "The formation energy isn't corrected for spin–orbit coupling.", "In our tests on oxides, the gap in r²SCAN with a U missed measured ones by 0.5 eV on average, and was about as often too wide as too narrow.", "With spin–orbit coupling a gap in r²SCAN+U is usually too narrow, so it needn't be nearer the real one than the gap without.", "r²SCAN+U can choose the wrong magnetic order, or give one to a crystal that really has none."], "caution": "Some of these results are doubtful; see the notes after them.", "values": {"formation_energy_eV_per_atom": -2.946, "energy_above_hull_meV_per_atom": 12, "band_gap_eV": 1.82, "gap_is_direct": false, "least_direct_gap_eV": 1.83, "density_g_per_cm3": 6.82, "volume_Å3_per_atom": 13.84, "magnetic_order": "antiferromagnetic", "kind_of_order_is_decided_in_this_method": true, "net_moment_μB_per_formula_unit": 0.0, "band_gap_with_spin_orbit_eV": 1.6, "dimensions_of_bonding": 3, "is_polar": false, "nearest_neighbours_Å": {"U–O": 2.08, "Co–O": 2.11, "Sr–O": 2.52}, "neighbours": {"Sr": "10 O (8 at 2.52 to 2.92 and 2 at 3.29 to 3.31 Å) [2 more O at 3.48 Å]", "Co": "6 O (2 at 2.11, 2 at 2.12 and 2 at 2.13 Å) [CoO₆ octahedron]", "U": "6 O at 2.08 Å [UO₆ octahedron]", "O1": "1 U at 2.08 Å, 1 Co at 2.12 Å and 3 Sr (1 at 2.55, 1 at 2.78 and 1 at 2.86 Å)", "O2": "1 U at 2.08 Å, 1 Co at 2.13 Å and 3 Sr (1 at 2.54, 1 at 2.76 and 1 at 2.92 Å)", "O3": "1 U at 2.08 Å, 1 Co at 2.11 Å and 4 Sr (2 at 2.52 to 2.63 and 2 at 3.29 to 3.31 Å)"}, "shortest_distances_of_other_pairs_Å": {"Sr–Co": 3.39, "Sr–U": 3.4}, "lowest_mixture_of_other_formulas": [{"formula": "Sr2UO5", "space_group": "P2_1/c", "share_of_atoms": 0.8, "formation_energy_eV_per_atom": -3.39, "structure_is_from": "the Materials Project"}, {"formula": "CoO", "space_group": "P6_3mc", "share_of_atoms": 0.2, "formation_energy_eV_per_atom": -1.233, "structure_is_from": "the Materials Project"}], "energy_above_that_mixture_meV_per_atom": 12}, "structure": {"cell": {"a": 5.793, "b": 5.839, "c": 10.008, "beta": 125.15}, "sites": [["Sr", "4e", 0.2402, 0.0365, 0.7486], ["Co", "2a", 0, 0, 0], ["U", "2d", 0.5, 0, 0.5], ["O", "4e", 0.1773, 0.2111, 0.4618], ["O", "4e", 0.2476, 0.7164, 0.4578], ["O", "4e", 0.3285, 0.0203, 0.252]], "relaxed_in": "r²SCAN+U (U = 2.3 eV on Co and 1 eV on uranium)", "before_relaxation": {"source": "a calculated one from the Materials Project", "space_group": "P2_1/c", "cell": {"a": 5.839, "b": 5.868, "c": 10.085, "beta": 125.02}, "sites": [["Sr", "4e", 0.2383, 0.0334, 0.7482], ["Co", "2a", 0, 0, 0], ["U", "2d", 0.5, 0, 0.5], ["O", "4e", 0.1799, 0.2164, 0.4601], ["O", "4e", 0.2407, 0.7216, 0.456], ["O", "4e", 0.3324, 0.0194, 0.2536]]}}, "notes_on_the_results": {"notes": ["Through its 10 O, Sr shares faces with 2 Sr, 2 Co and 2 U, edges with 4 Sr, 2 Co and 2 U, and corners with 8 Sr. Through its 6 O, Co shares faces with 4 Sr, edges with 4 Sr, and corners with 6 U. Through its 6 O, U shares faces with 4 Sr, edges with 4 Sr, and corners with 6 Co.", "The formation energy is relative to fcc Sr (ferromagnetic in r²SCAN, unlike the real metal; the moments lower that metal by about 8 meV per Sr atom), Co's fitted energy, uranium's fitted energy and O₂'s fitted energy.", "The CoO in the mixture lies 4 meV per atom below its usual form, which is in space group Fm-3m (COD 1533087).", "Occupations of the d and f shells' natural orbitals, out of 1 for each spin, with U = 2.3 eV on Co and 1 eV on uranium: Co, majority 1.00 × 3, 0.99 × 2 and minority 0.99 × 2, 0.12 × 2, 0.04; U, majority 0.31, 0.30, 0.27, 0.14 × 3, 0.00 and minority 0.31, 0.27, 0.26, 0.15, 0.14 × 2, 0.00.", "The electrons with a U may settle in several states, and this is the lowest that a search found in this cell.", "The band gap is indirect, from the zone-boundary point k = (0, 0.5, 0.5) to the zone-boundary point k = (0.5, 0, 0). The least direct gap lies at the zone-boundary point k = (0, 0.5, 0.5). Here k is in the reciprocal axes of the conventional cell."]}, "run_times": {"relaxation_and_ground_state": ["r²SCAN+U single point, 9 runs (20 atoms): from 26 s (36 k-points, light settings) to 2.9 min (36 k-points, spin-polarised) on 4 vCPUs (AMD EPYC), summing to 9.8 min.", "r²SCAN+U single point, 10 runs (spin-polarised): from 10 s (20 atoms, 36 k-points, light settings) to 89 s (80 atoms, 8 k-points, light settings) on 16 vCPUs (AMD EPYC), summing to 7.5 min.", "r²SCAN+U search for the lowest filling of the orbitals, 2 runs (20 atoms, 8 k-points, spin-polarised, light settings): 20 s to 4.8 min each on 4 vCPUs (AMD EPYC).", "r²SCAN+U relaxation (20 atoms, 36 k-points, spin-polarised, 6 steps): 86 s on 16 vCPUs (AMD EPYC).", "r²SCAN+U single point with band energies, 3 runs (20 atoms, spin-polarised): from 25 s (24 k-points, bands at 16 k-points) to 97 s (150 k-points, bands at 148 k-points) on 16 vCPUs (AMD EPYC), summing to 3.1 min.", "r²SCAN+U+SOC single point with band energies, 2 runs (20 atoms, 24 k-points): 1.7 min (bands at 16 k-points) and 8.1 min (with a search for the band edges over many further k-points) on 16 vCPUs (AMD EPYC).", "Together these used 6.8 vCPU-hours."]}}